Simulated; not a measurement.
{"formula": "ScMg2Pd3", "space_group": "Cmmm", "property": "relaxed structure and formation energy", "method": {"name": "r²SCAN", "program": "dft", "known_error": "On alloys and other crystals with few anions or none in our tests, it missed measured formation enthalpies by 0.05 eV per atom and volumes by 1.5% on average. Its competing phases and elements may have used any of our builds. Put on one zero, their energies agreed within 0.13 meV per atom in nine of ten, but about one magnetic run in fifty ended in another state."}, "notes": ["A learned potential took the relaxation's first steps, and DFT finished it. No distortion of lower symmetry was looked for, except any that an order of spins or orbitals brings, so the crystal may be unstable against one.", "The hull is built from a list of measured and predicted phases of these elements, in the same method. Most of those were relaxed by a learned potential and then loosely by DFT, which in a few left the potential's cell as it was.", "In our tests the cohesive energies of 22 transition metals missed by 0.4 eV per atom on average, and a compound carries its elements' errors in proportion.", "The states at the Fermi level are averaged over about 0.1 eV.", "A label such as Mg1 counts that element's sites, in the structure's order.", "The formation energy is relative to hcp Sc (ferromagnetic in r²SCAN, unlike the real metal; the moments lower that metal by about 40 meV per Sc atom), hcp Mg and fcc Pd (ferromagnetic in r²SCAN, unlike the real metal; the moments lower that metal by about 10 meV per Pd atom).", "Our list of phases has no other structure of this formula, so none was compared."], "structure": {"cell": {"a": 4.595, "b": 13.771, "c": 6.25}, "sites": [["Sc", "4i", 0, 0.3373, 0], ["Mg", "2a", 0, 0, 0], ["Mg", "2d", 0, 0, 0.5], ["Mg", "4j", 0, 0.331, 0.5], ["Pd", "4l", 0, 0.5, 0.2589], ["Pd", "8n", 0, 0.1673, 0.2502]], "relaxed_in": "r²SCAN", "before_relaxation": {"source": "a calculated one from the Alexandria database", "space_group": "Cmmm", "cell": {"a": 4.583, "b": 13.737, "c": 6.431}, "sites": [["Sc", "4i", 0, 0.3372, 0], ["Mg", "2a", 0, 0, 0], ["Mg", "2d", 0, 0, 0.5], ["Mg", "4j", 0, 0.3307, 0.5], ["Pd", "4l", 0, 0.5, 0.2594], ["Pd", "8n", 0, 0.167, 0.2493]]}}, "values": {"formation_energy_eV_per_atom": -0.795, "energy_above_hull_meV_per_atom": 0, "cohesive_energy_eV_per_atom": 4.09, "band_gap_eV": 0.0, "states_at_fermi_level_per_eV_per_atom": 0.43, "unenhanced_sommerfeld_coefficient_mJ_per_K2_per_mol_of_atoms": 1.01, "density_g_per_cm3": 6.93, "volume_Å3_per_atom": 16.48, "magnetic_order": "none", "dimensions_of_bonding": 3, "is_polar": false, "nearest_neighbours_Å": {"Mg–Pd": 2.74, "Sc–Pd": 2.76}, "neighbours": {"Sc": "8 Pd (2 at 2.76, 4 at 2.78 and 2 at 2.82 Å), 4 Mg (2 at 3.13 and 2 at 3.21 Å) and 2 Sc at 3.33 Å", "Mg1": "8 Pd (4 at 2.78 and 4 at 2.81 Å), 2 Mg at 3.12 Å and 4 Sc at 3.21 Å", "Mg2": "8 Pd (4 at 2.75 and 4 at 2.78 Å) and 2 Mg at 3.12 Å", "Mg3": "8 Pd (2 at 2.74, 2 at 2.77 and 4 at 2.78 Å), 2 Sc at 3.13 Å and 4 Mg (2 at 3.20 and 2 at 3.27 Å)", "Pd1": "6 Mg (2 at 2.75, 2 at 2.77 and 2 at 2.81 Å), 2 Sc at 2.76 Å and 6 Pd (1 at 3.01, 1 at 3.24 and 4 at 3.25 Å)", "Pd2": "5 Mg (1 at 2.74 and 4 at 2.78 Å), 3 Sc (2 at 2.78 and 1 at 2.82 Å) and 6 Pd at 3.12 to 3.25 Å"}, "lowest_mixture_of_other_formulas": [{"formula": "ScMg3Pd4", "space_group": "P4/mmm", "share_of_atoms": 0.667, "formation_energy_eV_per_atom": -0.777, "structure_is_from": "Alexandria"}, {"formula": "ScMgPd2", "space_group": "Fm-3m", "share_of_atoms": 0.333, "formation_energy_eV_per_atom": -0.831, "structure_is_from": "the Materials Project"}], "energy_above_that_mixture_meV_per_atom": 0}, "notes_on_the_results": {"notes": ["The relaxed crystal is itself among the listed phases, one from Alexandria.", "No lower state came from starting with parallel or opposed spins."]}, "run_times": {"relaxation_and_ground_state": ["The learned potential PET-MAD, first guess at the structure, which DFT may not use (12 atoms): 11 s on 4 vCPUs (Intel Xeon).", "r²SCAN single point, 8 runs (12 atoms): from 13 s (160 k-points, light settings) to 52 s (160 k-points, spin-polarised, light settings) on 4 vCPUs (AMD EPYC), summing to 4.2 min.", "r²SCAN single point, 4 runs (24 atoms, spin-polarised, light settings): from 11 s (80 k-points) to 22 s (96 k-points) on 16 vCPUs, summing to 62 s.", "r²SCAN relaxation, 2 runs (12 atoms): 10 s (192 k-points, 7 steps) and 26 s (432 k-points, 12 steps) on 16 vCPUs (AMD EPYC).", "r²SCAN single point with band energies (12 atoms, 216 k-points, bands at 214 k-points): 11 s on 16 vCPUs (AMD EPYC).", "Together these used 47 vCPU-minutes."]}}